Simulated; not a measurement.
{"formula": "BaSrCu2Se2F2", "space_group": "P4mm", "property": "point defect", "of": {"defect": "La on Ba's site"}, "method": {"name": "HSE06 supercell at one k-point, with the atoms held where r²SCAN left them after a search in PBEsol, and corrected for its size", "program": "VASP 6.6.1, with our DFT code for the band gap and the permittivities, and pydefect 0.10.1 for the correction"}, "notes": ["Charges from +1 to −1 were calculated, in a supercell of 64 atoms whose images lie 11.7 Å apart. There, at one mean-value k-point, away from Γ, VASP relaxed ten defect structures with PBEsol, and then, with r²SCAN, the best at each charge that the defect held. A relaxation stops, often at its first step in the second functional, once it is predicted to gain under 4 meV more in the first or 8 meV in the second, and that gain is counted. One that runs out of steps may have up to 50 meV left. The size correction (after Kumagai and Oba) uses a static permittivity of 11.9 to 13.1 by axis.", "Only the nearest neighbours are listed, so longer bonds may be left out.", "The remaining notes are on the crystal's structure and ground state.", "r²SCAN puts Cu's and Ag's filled d levels too high, so such a compound's gap is typically 0.6 to 1.1 eV too narrow, and can close."], "caution": "Some of these results are doubtful; see the notes after them.", "structure": {"cell": {"a": 4.134, "c": 9.022}, "sites": [["Ba", "1a", 0, 0, 0], ["Sr", "1b", 0.5, 0.5, 0.3323], ["Cu", "2c", 0.5, 0, 0.659], ["Se", "1a", 0, 0, 0.501], ["Se", "1b", 0.5, 0.5, 0.8199], ["F", "2c", 0.5, 0, 0.1803]], "relaxed_in": "r²SCAN", "starting_structure": "a calculated one from the Open Quantum Materials Database"}, "values": {"host_band_gap_eV": 2.53, "stable_charges": null, "transition_levels": [{"charges": "+1/0", "above_valence_band_eV": null, "below_conduction_band_eV": null}]}, "ground_state": {"method": "r²SCAN", "program": "our DFT code", "energy_above_hull_meV_per_atom": 6, "magnetic_order": "none"}, "notes_on_the_results": {"notes": ["VASP then ran HSE06 on two of the defect's structures and on the perfect cell, with the atoms held. Those are the states that were stable in r²SCAN or might become so, with any other spin that lay lowest in PBEsol but that neither of the two could hold, and the hybrid hasn't tested any other charge. The valence-band top is the perfect cell's highest level, moved by r²SCAN's step from its k-point to the true top, and the gap of 2.5 eV is HSE06's by our DFT code.", "The study in r²SCAN has these doubts. At a charge of 0 the electron settles on La, whose empty 4f levels r²SCAN puts too low, so that charge's energy and levels aren't settled. The hybrid ran only on its structures, so a level beside a charge of 0 isn't settled here either.", "As the Fermi level rises through the gap, the defect's charge seems to go from +1 to 0. (+1/0) isn't settled: at a charge of 0, the study in r²SCAN, with self-interaction taken out, traps its electron, and the hybrid binds it less than that study does, and by under 0.6 eV if at all, on a structure from that study. It isn't known whether the defect can turn negative.", "Counting from the valence-band top, the study from r²SCAN's energies, in the same gap, has (+1/0) at 1.93 eV. That study's energy at a charge of 0 isn't plain r²SCAN's, whose self-interaction tends to spread a carrier. The trapped electron's energy is taken from its orbital, as calculated in the same structure without that carrier. Not all of that study's levels are settled.", "At a charge of +1, it has 4 F at 2.43 Å and 4 Se at 3.23 Å, where Ba had 4 F at 2.63 Å and 4 Se at 3.34 Å.", "With self-interaction taken out, the study in r²SCAN traps an electron 0.60 eV from the conduction-band bottom, at a charge of 0. Methods can differ by half an eV or more on such a carrier, even on one structure.", "Where La has a partly filled d or f shell, its levels are less sure, since its structures and spins come from semilocal functionals, and a hybrid too can misplace such a shell. At a charge of −1 the extra electrons spread widely from each of the search's usual starting structures that settled in PBEsol, whose conduction band lies too low. So four distorted starting structures were relaxed again at a k-point where that band lies 0.39 eV higher. None gave a settled structure with those electrons localised in the gap. A DX centre isn't ruled out.", "These further numbers aren't settled. A state at a charge of 0 isn't counted, since a carrier is bound less than in r²SCAN with its self-interaction taken out. If it is counted, then by HSE06's own states, at +1 and 0, (+1/0) lies 0.05 eV inside the conduction band. The energy of so spread an electron depends on the cell. At its one k-point, the perfect crystal's lowest empty level lies 0.52 eV above the conduction-band bottom, and the electron gains up to 0.11 eV by exchange with itself.", "No starting structure put a second electron into the first one's distortion, so a state with two may lie lower than any here, which would deepen its level or add one.", "HSE06 often makes so wide a gap too narrow, by a few tenths of an eV or, in the widest, by over 2 eV, so levels may lie further from one edge or both than is given, and one just inside the true gap may be missed."], "on_the_method": {"known_error": "Twenty donors' levels were 0.13 eV from measured ones on average, but the eight deeper than 0.1 eV were 0.3 off and the worst 1.2."}}, "run_times": {"this_property": ["Our DFT code, r²SCAN single point (8 atoms, 64 k-points): 7 s on 4 vCPUs (Intel Xeon).", "Our DFT code, HSE06 single point (8 atoms, 64 k-points): 15 s on 16 vCPUs (AMD EPYC).", "Our DFT code, r²SCAN single point with band energies (8 atoms, 128 k-points, bands at 4 k-points): 12 s on 4 vCPUs (Intel Xeon).", "Our DFT code, r²SCAN DFPT Γ-point phonons, permittivity and Born charges with their ground state (8 atoms, 100 k-points, further k-points of its own for the field's response): 36 s on 16 vCPUs (AMD EPYC).", "pydefect, finite-size charge corrections, 16 runs: 1 to 3 s each on 4 vCPUs, summing to 28 s.", "Its runs, timed or not, include those on the perfect crystal, and the semilocal search for the defect's structures."]}}